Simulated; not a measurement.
{"formula": "Ca6RhAu5", "space_group": "Immm", "property": "optical response and colour of a metal", "method": {"name": "r²SCAN", "program": "dft", "known_error": "In our tests on 21 metals, its reflectance near 633 nm missed the measured one by 4 percentage points in the median, but by 19 to 28 in copper, TiN and AuAl₂, and in an earlier test by 38 in VN."}, "notes": ["The spectrum is that of independent particles, without local fields or spin–orbit coupling. The free electrons' damping isn't calculated, but taken as 0.1 eV. The transitions between bands are smeared by 0.1 eV, and their lifetimes, which would smooth peaks and dips, are left out.", "A reflectance is a flat surface's at normal incidence, and the colour is that of its mirror reflection in daylight. They and ε are means over polarisations. The film is free-standing and has that mean ε, and the sunlight is AM1.5G. The sphere is far smaller than the wavelength, and a value for a range is a mean over photon energy.", "r²SCAN puts the filled d bands of Au too high, so any transitions from them begin too low, in a true metal by some tenths of an eV.", "The lowest plasmon is taken as the first energy at which ε₁ rises through zero with an ε₂ under 2, or under 5 if that zero is sharp. The strongest peak of energy loss can lie far higher. Over 8 eV ε₁ often grazes zero, so the plasmon can be many eV wide, and another zero could have counted. Its energy hasn't been tested against measurement."], "structure": {"cell": {"a": 5.035, "b": 7.207, "c": 15.08}, "sites": [["Ca", "4g", 0, 0.2405, 0], ["Ca", "8l", 0, 0.2551, 0.337], ["Rh", "2b", 0, 0.5, 0.5], ["Au", "2c", 0.5, 0.5, 0], ["Au", "4i", 0, 0, 0.1663], ["Au", "4j", 0.5, 0, 0.3335]], "relaxed_in": "r²SCAN", "starting_structure": "a calculated one from the Alexandria database"}, "values": {"unscreened_plasma_energy_of_free_electrons_eV": 5.59, "least_unscreened_plasma_energy_over_polarisations_eV": 5.48, "polarisation_of_plasmon_and_onset": "none, as they are those of the mean ε", "lowest_plasmon_eV": 10.77, "interband_onset_eV": null, "reflectance_percent": {"450 nm": 43, "550 nm": 65, "633 nm": 69, "650 nm": 69}, "permittivity_at_633_nm": {"ε1": -10, "ε2": 10}, "interband_ε2": {"0.5 eV": 18, "0.75 eV": 14, "1 eV": 13, "1.25 eV": 16, "1.5 eV": 14, "2 eV": 8.9, "3 eV": 5.3, "5 eV": 5.4}, "plasmonic_quality_−ε1/ε2_at_633_nm": 1.0, "colour_CIELAB": {"L*": 84, "a*": -3, "b*": 20, "C*": 20}, "sunlight_absorbed_by_an_opaque_piece_percent": 32, "daylight_through_a_10_nm_film_percent": 47, "width_of_hyperbolic_range_eV": 0.0, "absorption_of_a_small_sphere_in_water_um2_per_um3": {"400 to 700 nm": 39, "700 to 1350 nm": 6.0}, "mean_interband_ε2_from_800_to_2500_nm": 14}, "ground_state": {"method": "r²SCAN", "program": "dft", "energy_above_hull_meV_per_atom": 45, "magnetic_order": "none"}, "notes_on_the_results": {"notes": ["The free electrons' plasma energy is 5.59 eV (5.6 along a, 5.7 along b and 5.5 along c). The mean ε₁ first rises through zero at 4.26 eV, but with an ε₂ of 3.8 that is too damped to count as a plasmon. With such a loss a zero counts only if its width is under a fifth of its energy, and this one's width is 2.68 eV. The lowest zero that is sharp, or has little loss, is the plasmon at 10.77 eV.", "Up to 8 eV, the mean ε₂ of the transitions between bands has a local peak of 5.9 at 5.2 eV. It is already over 1 at 0.3 eV, the lowest energy that is looked at, so no onset is given. A clear window, in which it stays under 1 just above the plasmon, is looked for only where the plasmon lies under 5 eV.", "At 633 nm, depending on the polarisation, it reflects 68% along a, 71% along b and 68% along c, a contrast of 3 points.", "Between 0.5 and 5 eV, a small sphere of it in water absorbs with its most prominent peak at 4.20 eV, where its cross-section for each volume is 65 μm² per μm³ and ε is −0.28 + 4.0i for the polarisation that absorbs most. The sphere's plasmon needs ε₁ near −3.5 and a small ε₂.", "From 6.07 eV to 6.24 eV, ε₁ is negative for one polarisation and positive for another, and that is the widest of several such stretches. But to count as hyperbolic it has to be larger in size than ε₂ in both, and no such range is 0.05 eV wide. Within that stretch it comes nearest at 6.16 eV, where ε is 0.04 + 3.3i along a, 0.12 + 3.5i along b and −0.13 + 3.4i along c."]}, "run_times": {"this_property": ["r²SCAN single point with independent-particle optics (12 atoms, 240 k-points, 120-point k-mesh for the optics, 201 bands, k·p interpolation between the k-points): 2.5 min on 4 vCPUs (AMD EPYC)."]}}